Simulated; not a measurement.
{"formula": "WRh4Pt4", "space_group": "P1", "property": "orbital make-up of the electronic states", "method": {"name": "r²SCAN, with Löwdin's projections of the states", "program": "our DFT code", "known_error": "In our tests on 61 crystals, our DFT code and VASP agreed within 0.05 eV on a centre and 1 point on a share nine times in ten, but another choice of orbitals often changes a share by 10 to 60% of itself, and typically moves a centre by 0.1 eV, or by 0.3 for an early metal's d and 0.7 for a metal's p."}, "notes": ["Our DFT code projects the states on free atoms' orbitals, made orthogonal by Löwdin's method, and our own script averages over energy, so counts and shares are approximate.", "A shell's centre is the mean energy of the middle 80% of its filled states, over all its element's atoms, and its marks are the means around their 10% and 90% points. Its count includes its share of the bonds, so a formally empty shell has one too.", "Energies are from the Fermi level, and states are counted down to −12 eV, or −17 for W 5d. A shell may have gaps between its marks, so its centre is a mean and needn't be a level. Weight in a distant band can pull a mark far out, and the centre too.", "Densities of states are of both spins, and are converged to about 5%, except beside narrow peaks and in dips. Those at the Fermi level are averaged over about 0.1 eV, so beside a steep edge they take in its tail.", "The rest of the states lies in shells that aren't named, such as most elements' outer s, or in no orbital, as between the atoms. Most metals' empty p shells aren't projected on, so their neighbours' counts and shares take in part of that weight.", "These states are calculated without spin–orbit coupling, which would split Pt 5d and W 5d."], "caution": "The crystal's structure or ground state is in some doubt; see the notes after the results.", "structure": {"cell": {"a": 4.756, "b": 4.759, "c": 6.109, "alpha": 82.66, "beta": 74.87, "gamma": 80.51}, "sites": [["W", "1a", 0, 0, 0], ["Rh", "1a", 0.1139, 0.2208, 0.5607], ["Rh", "1a", 0.6831, 0.3147, 0.3298], ["Rh", "1a", 0.7914, 0.5435, 0.8939], ["Rh", "1a", 0.8958, 0.7697, 0.4394], ["Pt", "1a", 0.2236, 0.4429, 0.1096], ["Pt", "1a", 0.333, 0.6686, 0.666], ["Pt", "1a", 0.4538, 0.8829, 0.2212], ["Pt", "1a", 0.5648, 0.103, 0.7742]], "relaxed_in": "r²SCAN", "starting_structure": "a calculated one from the Alexandria database"}, "values": {"filled_shells": {"W 5d": {"electrons_per_atom": 4.7, "centre_eV": -3.63, "lower_mark_eV": -6.4, "upper_mark_eV": -0.8}, "Rh 4d": {"electrons_per_atom": 8.2, "centre_eV": -2.88, "lower_mark_eV": -5.7, "upper_mark_eV": -0.6}, "Pt 5d": {"electrons_per_atom": 8.8, "centre_eV": -3.93, "lower_mark_eV": -6.3, "upper_mark_eV": -1.1}}, "states_at_the_fermi_level_per_eV_per_atom": 1.02, "mean_states_per_eV_per_atom_in_ranges_from_the_fermi_level": {"−1.5 to 0 eV": 1.11, "−0.3 to 0 eV": 1.1, "0 to 0.3 eV": 1.01, "0 to 1.5 eV": 0.78}, "shares_at_the_fermi_level_percent": {"Rh 4d": 56, "Pt 5d": 33, "W 5d": 5, "the rest": 6}, "states_at_the_fermi_level_per_eV_per_atom_of_its_element": {"W 5d": 0.43, "Rh 4d": 1.29, "Pt 5d": 0.76}}, "ground_state": {"method": "r²SCAN", "program": "our DFT code", "energy_above_hull_meV_per_atom": 39, "magnetic_order": "none"}, "notes_on_the_results": {"notes": ["Within 1.5 eV of the Fermi level the density of states, per eV and atom and averaged over about 0.1 eV, is highest (1.24) at the lower end of that range. Within 1.5 eV of the Fermi level it is lowest (0.57) at +1.40 eV.", "The remaining notes are on the crystal's structure and ground state.", "Another structure of this formula, one built by analogy with a form of WPd₄Pt₄, in space group I4/mmm, lies 33 meV per atom below the crystal."]}, "run_times": {"this_property": ["Our DFT code, r²SCAN single point with density of states (9 atoms, 384 k-points, 2,310-point k-mesh for the density of states): 3.7 min on 16 vCPUs (Intel Xeon)."]}}